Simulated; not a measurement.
{"subject": "Diffusion of one Hf adatom on graphene", "series": ["Adatoms on graphene, in which the adatom changes", "Hf adatoms on free-standing monolayers, in which the monolayer changes"], "substrate": "The cell has C₅₀ and one adatom, in 12.27 × 12.27 Å at 60°, and is 15.5 Å high. The sheet is free-standing, with no atom held, and its unstrained r²SCAN+rVV10 lattice constant is 2.455 Å. The clean slab was relaxed in each semilocal method, also from one random shake, which found nothing lower by over 0.02 eV.", "method": {"r²SCAN+rVV10": "Plane-wave PAW in the DFT code, with a cutoff of 450 eV (the middle of a smooth one), 4 × 4 k-points centred on Γ, Gaussian smearing of 0.05 eV extrapolated to zero, and a dipole correction. Spin is collinear, with a free moment. Each site and saddle is converged to 0.03 eV/Å on DFT's own forces, and each saddle's DFT curvature along its path is negative or nearly zero, unless a doubt says otherwise. Forces had an SCF tolerance of 1e-6 eV an atom, which is looser than the default. Each energy had the default, and the program's search for lower electronic states.", "rev-vdW-DF2": "Converged in the same way at its own lattice constant (+0.4%), with a cutoff of 420 eV. r²SCAN+rVV10's points didn't give its barriers, so it had a search of its own, from those paths.", "PBEsol": "Converged in the same way at its own lattice constant (+0.2%), with a cutoff of 420 eV. r²SCAN+rVV10's points didn't give its barriers, so it had a search of its own, from those paths.", "search": "The learned potential PET-MAD-S v1.6.0, corrected to this case's 24 r²SCAN+rVV10 points, proposed the structures. From 4 unlike places it found 1 site and traced 1 path between sites. Exchange with the surface's atoms isn't covered. Every energy here is DFT's, but which sites a saddle joins, and the stability of each point in other directions, rest on that corrected potential.", "left_out": "The energies have no zero-point or thermal part, and no spin–orbit coupling. The cell is neutral, and the surface has no defects but those named."}, "known_errors": ["Against 87 measured barriers on flat faces, mostly of metals, r²SCAN+rVV10's median error is 26% (0.08 eV), more often too high than too low, which misses our mark of 20%. Between cases that share an adatom or a substrate and differ by over 0.1 eV, it has the right order in 169 of 186 pairs, with a mean error of 47% of the mean difference. The measurements have errors too, and those of different laboratories sometimes differ severalfold. Only 9 of them aren't on metals (Ge(001), Si(001), TiO2(110), graphene), and there the median error is 31% (0.09 eV), or 26% in PBEsol.", "Against 26 measured adsorption energies of metal atoms, nearly all on metals, r²SCAN+rVV10's median error is 26% (0.53 eV; always guessing the measured median gives 15%), and it binds too strongly in 21. That misses our mark of 10%.", "A harder search from other starts, begun on another potential, was made for 10 random cases of this sort. It changed 1 of 8 barriers by over 0.03 eV (+0.03 eV), and 1 more had a value in only one of the searches. Rearranged structures are only met by chance, and it met one over 0.1 eV below the usual search's lowest in none of those cases. In one its lowest site was 0.4 eV (15%) higher.", "In 5 random cases on sheets, a wider cell changed barriers by a mean of 0.01 eV (2% of their mean size) and at most 0.02 eV, and adsorption energies by a mean of 0.03 eV (1% of their mean size) and at most 0.08 eV. In 1 case the larger cell gave no barrier."], "meanings": "An adsorption energy is from the clean slab and the free atom, and is negative where the atom binds. A barrier for hopping is the highest saddle on the lowest route that was found from the adatom's lowest site to a copy of it, less that site's energy. A structure counts as rearranged, and not as a site, if an atom of the slab has left its place, or if the adatom lies over 2 Å below where it would touch the slab from above (by covalent radii).", "doubts": ["Some of these results are doubtful; see the notes after them."], "energies_eV": {"barrier for hopping, in the easiest direction": {"r²SCAN+rVV10": 0.38}, "adsorption energy": {"r²SCAN+rVV10": -1.602, "rev-vdW-DF2": -1.63, "PBEsol": -1.957}}, "not_found": ["rev-vdW-DF2 has no barrier for hopping in the easiest direction, as it didn't converge on a saddle at the top of the path.", "PBEsol has no barrier for hopping in the easiest direction, as it didn't converge on a saddle at the top of the path."], "agreement_between_methods": ["The adsorption energy spans 0.355 eV among these 3 methods, or 21% of their mean size.", "They agree on the sign of each energy that more than one of them gives."], "rates_per_second": {"about": "At 25, 100, 250 and 400 °C, for crossing one copy of that saddle from the site that its barrier counts from, by transition-state theory with no tunnelling or recrossing. Every method takes r²SCAN+rVV10's prefactors, which treat the adatom alone, on a held slab, as a quantum harmonic oscillator. The prefactors haven't been checked against measurements, and an error of 0.1 eV in a barrier changes a rate 49-fold at 25 °C and 5.6-fold at 400 °C.", "hopping, in the easiest direction": {"prefactor": "7.3e12, 7.3e12, 7.2e12, 7.2e12 (from vibrations of 2.2, 2.2 and 4.3 THz at the site, and 0.8 and 3.6 THz across the saddle)", "r²SCAN+rVV10": "2.8e6, 5.4e7, 1.6e9, 1.0e10"}}, "routes_in_r²SCAN+rVV10": {"barrier for hopping, in the easiest direction": "Routes of this height span the whole plane. On the corrected potential one of them has 1 move, of 2.5 Å, and advances by (-2.5, 0.0) Å."}, "sites_and_saddles_in_r²SCAN+rVV10": {"lowest site": {"place": "a hexagon's centre", "nearest_neighbours_A": "6 C at 2.43", "height_over_the_clean_slab's_outermost_atom_A": 1.95, "most_displaced_atom_of_the_slab": "C, by 0.02 Å", "adatom's_Bader_charge_e": 0.91, "adatom's_Hirshfeld_moment_muB": 2.33, "cell's_moment_muB": 3.25, "change_in_the_work_function_eV": -0.59, "atoms_around_the_adatom_A": "Hf 0.00 0.00 0.00; C 0.00 1.43 -1.97; C 1.24 0.71 -1.97; C -1.24 0.71 -1.97; C 1.24 -0.72 -1.97; C 0.00 -1.43 -1.97; C -1.24 -0.72 -1.97; C 0.00 2.85 -1.95; C 2.47 1.42 -1.95; C -2.47 1.42 -1.95; C 2.47 -1.43 -1.95; C -2.47 -1.43 -1.95; C 0.00 -2.85 -1.95"}, "saddle of the hop": {"energy_over_the_lowest_site_eV": 0.38, "place": "0.3 Å from the site above C", "nearest_neighbours_A": "1 C at 2.29, 1 C at 2.49, 1 C at 2.58, 1 C at 2.69", "height_over_the_clean_slab's_outermost_atom_A": 2.06, "most_displaced_atom_of_the_slab": "C, by 0.22 Å", "adatom's_Bader_charge_e": 0.75, "adatom's_Hirshfeld_moment_muB": 0.85, "cell's_moment_muB": 1.07, "change_in_the_work_function_eV": -0.76, "adatom's_rough_share_of_the_motion_along_the_path": 0.96, "atoms_around_the_adatom_A": "Hf 0.00 0.00 0.00; C 0.13 0.22 -2.28; C 0.13 -1.20 -2.17; C -1.10 0.93 -2.13; C 1.36 0.93 -2.12; C -1.11 -1.91 -2.10; C -2.34 0.22 -2.10; C 1.36 -1.91 -2.10; C -1.10 2.35 -2.08; C 2.59 0.22 -2.10; C -2.34 -1.20 -2.10; C 1.36 2.35 -2.08; C 2.59 -1.20 -2.10; C 0.13 3.06 -2.08; C -1.10 -3.33 -2.06; C 1.36 -3.33 -2.06"}}, "in_the_other_searches": {"rev-vdW-DF2": {"lowest site": {"place": "a hexagon's centre", "nearest_neighbours_A": "6 C at 2.49", "size_of_the_adatom's_moment_muB": 0.63}}, "PBEsol": {"lowest site": {"place": "a hexagon's centre", "nearest_neighbours_A": "6 C at 2.41", "size_of_the_adatom's_moment_muB": 1.08}}}, "clean_surface": {"work_function_eV": {"r²SCAN+rVV10": 4.27, "rev-vdW-DF2": 4.4, "PBEsol": 4.31}}, "free_atom": {"moment_muB": {"r²SCAN+rVV10": 2.0, "rev-vdW-DF2": 2.0, "PBEsol": 2.0}}, "notes_on_the_results": {"doubts": ["In r²SCAN+rVV10 the spin differs between a site and its saddle. The barrier assumes that it changes freely, and a crossing of the two states elsewhere on the path could lie higher.", "The methods give the adatom unlike spins at its lowest site, with 2.3 μB in r²SCAN+rVV10, 0.6 μB in rev-vdW-DF2 and 1.1 μB in PBEsol."]}, "run_times": ["r²SCAN+rVV10 scan of a sheet's lattice constant in the DFT code (2 atoms): 6 s on 8 vCPUs (AMD EPYC).", "r²SCAN+rVV10 relaxation of a clean slab (50 atoms): 67 s on 16 vCPUs (AMD EPYC).", "search for sites and paths on the learned potential PET-MAD-S v1.6.0 (51 atoms): 92 s on 8 vCPUs (Intel Xeon).", "r²SCAN+rVV10 single points that steer the search in the DFT code, 5 runs (51 atoms): 74 to 974 s each on 16 vCPUs (AMD EPYC, AMD EPYC 9755, Intel Xeon).", "search for sites and paths on the learned potential PET-MAD-S v1.6.0, corrected to the DFT points so far, 12 runs (51 atoms): 58 to 261 s each on 8 vCPUs (AMD EPYC, Intel Xeon).", "r²SCAN+rVV10 points that settle a minimum, and its search for lower states, in the DFT code (51 atoms): 723 s on 16 vCPUs (Intel Xeon).", "r²SCAN+rVV10 points that settle a saddle, and its search for lower states, in the DFT code (51 atoms): 2,010 s on 16 vCPUs (AMD EPYC).", "r²SCAN+rVV10 single point of a clean slab, with the search for lower states, in the DFT code (50 atoms): 53 s on 16 vCPUs (AMD EPYC).", "r²SCAN+rVV10 states of a free atom in the DFT code (1 atoms): 61 s on 8 vCPUs (AMD EPYC).", "r²SCAN+rVV10 single points for the adatom's vibrations in the DFT code, 2 runs (51 atoms): 315 to 439 s each on 16 vCPUs (AMD EPYC, Intel Xeon 6975P-C).", "rev-vdW-DF2 scan of a sheet's lattice constant in the DFT code (2 atoms): 8 s on 8 vCPUs (AMD EPYC).", "rev-vdW-DF2 relaxation of a clean slab, 2 runs (50 atoms): 6 to 47 s each on 16 vCPUs (AMD EPYC).", "rev-vdW-DF2 single point of a clean slab, with the search for lower states, in the DFT code (50 atoms): 43 s on 16 vCPUs (AMD EPYC).", "rev-vdW-DF2 states of a free atom in the DFT code (1 atoms): 70 s on 8 vCPUs (Intel Xeon).", "rev-vdW-DF2 points that settle a minimum, and its search for lower states, in the DFT code, 3 runs (51 atoms): 249 to 1,274 s each on 16 vCPUs (Intel Xeon, Intel Xeon Platinum 8375C).", "rev-vdW-DF2 points that settle a saddle, and its search for lower states, in the DFT code, 3 runs (51 atoms): 586 to 1,956 s each on 16 vCPUs (AMD EPYC, Intel Xeon, Intel Xeon 6975P-C).", "PBEsol scan of a sheet's lattice constant in the DFT code (2 atoms): 5 s on 8 vCPUs (AMD EPYC).", "PBEsol relaxation of a clean slab, 2 runs (50 atoms): 5 to 38 s each on 16 vCPUs (AMD EPYC).", "PBEsol single point of a clean slab, with the search for lower states, in the DFT code (50 atoms): 46 s on 16 vCPUs (AMD EPYC).", "PBEsol states of a free atom in the DFT code (1 atoms): 22 s on 8 vCPUs (AMD EPYC).", "PBEsol points that settle a minimum, and its search for lower states, in the DFT code, 2 runs (51 atoms): 125 to 304 s each on 16 vCPUs (AMD EPYC, Intel Xeon).", "PBEsol points that settle a saddle, and its search for lower states, in the DFT code, 3 runs (51 atoms): 4,107 to 6,681 s each on 16 vCPUs (Intel Xeon 6975P-C)."]}